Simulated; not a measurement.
{"formula": "ScZrRu", "space_group": "Ima2", "property": "plasma frequency and Fermi velocity", "method": {"name": "r²SCAN", "program": "The DFT code and BoltzTraP2 26.3.1", "known_error": "In our tests on 28 metals, its plasma frequencies missed the measured ones by 13% in the median and were mostly too high, most of all in the magnets Fe and FeSn, at 1.7 and 2.6 times the measured."}, "notes": ["BoltzTraP2 interpolated the bands from 729 irreducible k-points. The sums over the Fermi surface are at 300 K, without spin–orbit coupling. The plasma frequency is Drude's, unscreened. All electrons are taken to have one mean free path λ, which isn't calculated. Correlations that make electrons heavier are left out."], "structure": {"cell": {"a": 5.97, "b": 6.371, "c": 6.305}, "sites": [["Sc", "4b", 0.25, 0.1745, 0], ["Zr", "4b", 0.25, 0.6848, 0.1451], ["Ru", "4a", 0, 0, 0.338]], "relaxed_in": "r²SCAN", "starting_structure": "a calculated one from the Alexandria database"}, "values": {"plasma_frequency_eV": 3.54, "rms_fermi_velocity_1e5_m_per_s": 3.12, "resistivity_times_mean_free_path_1e-16_ohm_m2": 13.6, "lowest_plasma_frequency_eV": 3.29, "highest_plasma_frequency_eV": 3.76, "resistivity_times_mean_free_path_along_best_axis_1e-16_ohm_m2": 12.4, "resistivity_times_mean_free_path_along_worst_axis_1e-16_ohm_m2": 15.8}, "ground_state": {"method": "r²SCAN", "program": "dft", "energy_above_hull_meV_per_atom": 97, "magnetic_order": "none"}, "notes_on_the_results": {"notes": ["The plasma frequency is 3.76 eV along b, 3.54 along c and 3.29 along a, with a root mean square of 3.54. On their own k-mesh, these sums have 0.98 states per eV and atom at the Fermi level.", "The resistivity times λ is 12.4 × 10⁻¹⁶ Ω m² along b, 13.0 along c and 15.8 along a, with a harmonic mean of 13.6."]}, "run_times": {"this_property": ["r²SCAN single point with band energies (6 atoms, 432 k-points, bands at 125 k-points): 27 s on 4 vCPUs (Intel Xeon).", "r²SCAN single point with band energies, 4 runs (6 atoms, 432 k-points): from 18 s (bands at 280 k-points) to 37 s (bands at 729 k-points) on 16 vCPUs (Intel Xeon), summing to 97 s.", "BoltzTraP2, band interpolation and Boltzmann transport, 3 runs (6 atoms, 6 bands): from 3 s (125 irreducible k-points) to 6 s (729 irreducible k-points) on 4 vCPUs (AMD EPYC), summing to 13 s.", "Together these used 29 vCPU-minutes."]}}